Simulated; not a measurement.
{"formula": "ScVO4", "space_group": "I4_1/a", "property": "point defect", "of": {"defect": "interstitial Sc"}, "method": {"name": "r²SCAN supercell at one k-point, searched from several starting structures in PBEsol, corrected for its size, and set against HSE06's band edges", "program": "VASP 6.6.1, with our DFT code for the band edges and the permittivity, and pydefect 0.10.1 for the correction", "known_error": "This sort of defect wasn't checked systematically, but donors' levels deeper than 0.1 eV were 0.4 eV from measured ones on average, and anion vacancies' 0.6 eV; formation energies were 0.5 eV off for Schottky and Frenkel pairs, nearly all in halides, and a like calculation of neutral oxygen vacancies was 0.8 eV off."}, "notes": ["Charges from +3 to −1 were calculated, in a supercell of 96 atoms whose images lie 9.7 Å apart. There, at one mean-value k-point, away from Γ, VASP relaxed 14 defect structures with PBEsol, and then, with r²SCAN, the best at each charge that the defect held. A relaxation stops, often at its first step in the second functional, once it is predicted to gain under 4 meV more in the first or 8 meV in the second, and that gain is counted. One that runs out of steps may have up to 50 meV left. The size correction (after Kumagai and Oba) uses a static permittivity of 16 to 25 by axis.", "Where Sc has a partly filled d or f shell, its levels are less sure, since r²SCAN misplaces such a shell.", "The remaining notes are on the crystal's structure and ground state.", "In our tests on thirteen oxides of pentavalent V, the gap in r²SCAN was from 13% narrower than the measured one to 30% wider, and more often wider."], "caution": "Some of these results are doubtful; see the notes after them.", "structure": {"origin_choice": 2, "cell": {"a": 4.851, "c": 10.621}, "sites": [["Sc", "4a", 0, 0.25, 0.125], ["V", "4b", 0, 0.25, 0.625], ["O", "16f", 0.1617, 0.0111, 0.2928]], "relaxed_in": "r²SCAN", "starting_structure": "a calculated one from the Open Quantum Materials Database"}, "values": {"host_band_gap_eV": 3.98, "stable_charges": [3, 2, 1, 0], "transition_levels": [{"charges": "+3/+2", "above_valence_band_eV": 2.0, "below_conduction_band_eV": 1.98}, {"charges": "+2/+1", "above_valence_band_eV": 2.78, "below_conduction_band_eV": 1.2}, {"charges": "+1/0", "above_valence_band_eV": 2.83, "below_conduction_band_eV": 1.15}], "formation_energy_with_fermi_level_at_valence_band_top_eV": {"+3": -3.33, "+2": -1.33, "+1": 1.45, "0": 4.28}, "formation_energy_with_fermi_level_in_mid_gap_eV": 2.64, "growth_for_these_energies": {"favours_the_defect": "most", "chemical_potentials_from_elements_at_0_K_eV": {"Sc": -6.29}, "in_equilibrium_with": ["solid Sc₂O₃ from the Materials Project", "solid V₅O₉"]}, "opposite_growth": {"chemical_potentials_from_elements_at_0_K_eV": {"Sc": -8.27}, "in_equilibrium_with": ["O₂ gas at 1000 K and 1 bar", "solid ScV₃O₉ from Alexandria"], "adds_to_formation_energy_eV": 1.99}, "unpaired_electrons": {"+3": 0, "+2": 1, "+1": 2, "0": 3}, "capture_of_a_carrier": {"charge_before": 2, "captures": "hole", "zero_phonon_line_eV": 2.0, "relaxation_energy_eV": 0.85, "mean_phonon_energy_meV": 71, "huang_rhys_factor": 12.0, "classical_barrier_to_nonradiative_capture_eV": 0.39, "emission_peak_if_radiative_eV": 1.15, "emission_width_at_300_K_eV": 0.62}}, "ground_state": {"method": "r²SCAN", "program": "our DFT code", "energy_above_hull_meV_per_atom": 24, "magnetic_order": "none"}, "notes_on_the_results": {"notes": ["Aligned by the mean electrostatic potential, HSE06's valence-band top lies 0.66 eV below r²SCAN's, and its conduction-band bottom 0.58 eV above r²SCAN's, whose gap is 2.74 eV with the supercell's settings. Unless it is said below, a deep level stays put while those edges move, so its depth changes by that edge's shift.", "At a charge of +3, it has 6 O at 2.00 to 2.06 Å. At a charge of +2, with one unpaired electron and 82% of the atoms' spin on one V, it has 6 O at 1.96 to 2.08 Å. At a charge of +1, with two unpaired electrons and 77% of the atoms' spin on three V, it has 6 O at 1.97 to 2.08 Å. At a charge of 0, with three unpaired electrons and 83% of the atoms' spin on three V, it has 6 O at 1.98 to 2.07 Å.", "From its element at 0 K, whatever else that would form, it costs 6.28 eV less.", "At a charge of +2 the defect can capture a hole from the valence-band top, which frees 2.00 eV. The atoms then move, by 2.0 amu^½ Å in mass-weighted distance, and give 0.85 eV to phonons, so the emission peaks at 1.15 eV. Of that relaxation, 0.21 eV is the correction for the cell's size, mostly for the ions' polarisation beyond it. The motion and its forces are only those within the cell. By the forces that set off that motion, the phonons' mean energy is 71 meV, and so the Huang–Rhys factor is 12. That makes the band 0.58 eV wide at half its height in the cold, and 0.62 eV at 300 K. The two states' parabolas cross 0.39 eV up, which is the classical barrier to capture without light. Any error in HSE06's gap passes into these energies. Stiff modes rule the phonons' mean energy, so the Huang–Rhys factor is a lower bound. The hole is taken from its band's edge, though by this method it first traps itself in this crystal, by perhaps 0.25 eV, which would lower the zero-phonon line by as much. In our tests in GaN, this method's emission peaks were 0.15 to 0.9 eV too low.", "These numbers aren't settled, and are only for information. With the Fermi level at the valence-band top, the formation energy came out at 9.77 eV at a charge of −1.", "O₂ is taken as no richer than at 1000 K and 1 bar, and all else is at 0 K. With the Fermi level less than 1.11 eV above the valence-band top its energy is below zero, so it would form until it had pushed the Fermi level back.", "The charge +1 is stable by only 0.03 eV, which is within this method's error, so it may not be stable at all. Each charge's spin was chosen in PBEsol, at a k-point that splits degenerate levels, so a higher one may be the true one. Only its likeliest places were calculated, so a lower one may have been missed. Only the nearest neighbours are listed, so longer bonds may be left out. In such a compound of V, HSE06's gap may be too wide as well as too narrow, and the levels' depths err with it. The edges' error also passes into the formation energies of charged states, and of those with a shallow or localised carrier.", "The remaining notes are on the crystal's structure and ground state.", "The crystal lies 24 meV per atom above another structure of this formula, a measured one (COD 4501809) in space group I4_1/amd."]}, "run_times": {"this_property": ["Our DFT code, r²SCAN single point (12 atoms, 75 k-points): 4 s on 4 vCPUs (AMD EPYC).", "Our DFT code, HSE06 single point with band energies (12 atoms, 75 k-points, bands at 1 k-point): 24 s on 16 vCPUs (AMD EPYC).", "Our DFT code, r²SCAN single point with band energies (12 atoms, 147 k-points, bands at 4 k-points): 6 s on 4 vCPUs (AMD EPYC).", "Our DFT code, r²SCAN DFPT Γ-point phonons, permittivity and Born charges with their ground state (12 atoms, 128 k-points, further k-points of its own for the field's response): 15 s on 16 vCPUs (AMD EPYC).", "pydefect, finite-size charge corrections, 17 runs: 2 to 3 s each on 4 vCPUs (AMD EPYC), summing to 45 s.", "Its runs, timed or not, include those on the perfect crystal, and any on an element, but not those behind its hull of competing phases."]}}